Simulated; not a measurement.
{"material": "amorphous TiO₂ on monolayer WS₂", "family": "amorphous insulators on monolayer channels", "design": {"channel": "WS2", "host": "Ti", "guest": null, "share": 0.1, "nitrogen": 0}, "what": "one periodic stack of amorphous TiO₂ and monolayer WS₂, with two interfaces", "formula": "Ti38W12H8O80S24", "method": "A stack is periodic, with one perfect trigonal prismatic sheet of 12 formula units between the two faces of a film of the insulator. The film was melted and quenched alone by the learned potential PET-MAD, with every mass set to 25 u, and four hydrogens on each face, which extra anions balance (two H₂O in an oxide). Restraints kept it within 21 Å, the anions apart, and each hydrogen on an anion near its face. That potential, with D3's dispersion, laid the sheet on the film and set the stack's height. Then r²SCAN+rVV10 relaxed its atoms for up to about eight steps at Γ, and r²SCAN at one other k-point lined up the sheet and the film's middle by the potentials at their atoms. The insulator's edges are medians over 6 cells of the glass alone, which PET-MAD quenched and r²SCAN relaxed. They are from PBE0 with 1/ε∞ of exact exchange, in one snapshot of PET-MAD's zero-point and 300 K vibrations. The sheet is cut from the 2H crystal, as r²SCAN+rVV10 relaxes that. Its edges are the free sheet's in HSE06, each moved as spin–orbit coupling moves r²SCAN's. The code is our DFT code, but for the crystal, the spin–orbit shifts and the glass's ε∞, which are VASP's.", "check_against_measurements": {"summary": "This method failed its check, against 20 barriers for holes by photoemission on MoS₂ and WS₂ of one or more layers. A change of insulator was 1.31 eV off (root mean square), where 0.5 was allowed and predicting no change gives 1.28. The values were 1.0 eV off, and the worst, one each of TiO₂ and ZnO, 2.5 eV. Three changes of channel on silica were 0.95 eV off, against 0.57. Six conduction edges by internal photoemission were from 0.4 eV too low to 1.4 eV too high. These figures are from before hydrogen was tethered to the anions in the melt. The channel's gap, which the barrier for electrons subtracts, is unchecked, as are the density, the permittivity and the bonds.", "properties": {}}, "caveats": ["The barriers rest on the dipoles of the film's faces, which the potential and the assumed amount of hydrogen set, and the standard errors leave that out. The potential feels no long-range field, and nothing keeps a film unpolarised. So a stack's barriers are for the film's middle, between faces whose own can differ by 2 eV. An insulator that is grown on a sheet may meet it quite differently, and its screening of the sheet's gap isn't included.", "A stack has a gap if r²SCAN gives it over 0.3 eV at its one k-point. The others are averaged in, and the mean is unsound if they are the majority.", "By our own rule, a cell is partly crystallised if its cations' strongest Bragg peak is over half a perfect crystal's. Glassy ones have 0.15 to 0.4 of it, and some lie between.", "The hybrid's gaps of these glasses can miss those of real films by about 2 eV either way. Silica's is 9.9 eV against a measured 8.9 (Afanas'ev and Stesmans, 2000).", "The quick quench leaves defects in some films, such as molecules of water, or silicon with under four anions."], "this_stack": {"electron_barrier_ev": -0.111, "hole_barrier_ev": 2.682, "r2scan_gap_at_one_k_point_ev": 1.364}, "mean_of_all_stacks": {"electron_barrier_ev": -0.002, "hole_barrier_ev": 2.573, "percent_with_a_gap": 100.0}, "partly_crystallised": false, "strongest_bragg_peak_of_the_cations": 0.294, "closest_pair_across_without_hydrogen": {"atoms": "S–O", "angstrom": 2.9}, "hydrogens_on_no_anion": 0, "oxygens_with_two_or_more_hydrogens": 1, "quench_ps": 14.4, "structure_from_learned_potential": {"lattice_angstrom": [[10.97, 0.0, 0.0], [-5.485, 9.5, 0.0], [0.0, 0.0, 24.471]], "sites_fractional": [["W", 0.1508, 0.6577, 0.0651], ["S", 0.8179, 0.3222, 0.0003], ["S", 0.8172, 0.324, 0.1281], ["W", 0.3176, 0.9903, 0.0648], ["S", 0.9856, 0.6578, 0.0003], ["S", 0.9829, 0.6566, 0.1281], ["W", 0.1511, 0.1571, 0.0646], ["S", 0.8178, 0.8239, 0.0001], ["S", 0.8168, 0.8228, 0.1279], ["W", 0.3182, 0.49, 0.0649], ["S", 0.985, 0.1571, 0.0005], ["S", 0.9848, 0.1565, 0.1286], ["W", 0.4847, 0.8242, 0.0645], ["S", 0.1499, 0.4897, 0.0022], ["S", 0.1513, 0.4902, 0.1285], ["W", 0.4841, 0.323, 0.0639], ["S", 0.1518, 0.9907, 0.0007], ["S", 0.1507, 0.9905, 0.1285], ["W", 0.6511, 0.6569, 0.0638], ["S", 0.3175, 0.3239, 0.0006], ["S", 0.3191, 0.3243, 0.1283], ["W", 0.8182, 0.9908, 0.0643], ["S", 0.4837, 0.6571, 0.0007], ["S", 0.4849, 0.6575, 0.1279], ["W", 0.651, 0.1565, 0.0644], ["S", 0.3175, 0.8236, 0.0015], ["S", 0.3184, 0.8241, 0.1288], ["W", 0.8184, 0.49, 0.0635], ["S", 0.484, 0.1561, 0.0004], ["S", 0.4847, 0.158, 0.1282], ["W", 0.9844, 0.8237, 0.0643], ["S", 0.6505, 0.49, 0.9998], ["S", 0.6518, 0.4895, 0.1265], ["W", 0.9833, 0.3218, 0.0649], ["S", 0.6511, 0.9903, 0.0005], ["S", 0.6515, 0.9904, 0.1283], ["O", 0.4839, 0.0717, 0.485], ["Ti", 0.1987, 0.1226, 0.6227], ["O", 0.9746, 0.5124, 0.3933], ["Ti", 0.978, 0.969, 0.4468], ["O", 0.4047, 0.559, 0.3233], ["Ti", 0.889, 0.4333, 0.7889], ["O", 0.264, 0.7376, 0.6727], ["O", 0.381, 0.0766, 0.3733], ["O", 0.1729, 0.0498, 0.4474], ["O", 0.9422, 0.4921, 0.72], ["Ti", 0.3228, 0.0174, 0.4412], ["O", 0.7745, 0.5456, 0.438], ["O", 0.4203, 0.2491, 0.4529], ["O", 0.7007, 0.3452, 0.4943], ["O", 0.1952, 0.6781, 0.5614], ["O", 0.1815, 0.0899, 0.6953], ["Ti", 0.2046, 0.4697, 0.8096], ["Ti", 0.5259, 0.6593, 0.762], ["Ti", 0.2458, 0.2571, 0.4796], ["O", 0.4985, 0.7469, 0.7025], ["O", 0.0014, 0.0732, 0.6006], ["O", 0.9584, 0.8816, 0.5152], ["O", 0.554, 0.0722, 0.8434], ["Ti", 0.6083, 0.1615, 0.7779], ["O", 0.3976, 0.6577, 0.8076], ["O", 0.6079, 0.8528, 0.8797], ["Ti", 0.439, 0.886, 0.6996], ["Ti", 0.6054, 0.4187, 0.7385], ["Ti", 0.5113, 0.1886, 0.6575], ["Ti", 0.2346, 0.9945, 0.7418], ["Ti", 0.3992, 0.5454, 0.3959], ["Ti", 0.2088, 0.8256, 0.6129], ["O", 0.7977, 0.9648, 0.4615], ["O", 0.1916, 0.4923, 0.7361], ["Ti", 0.5112, 0.2453, 0.5221], ["O", 0.2567, 0.362, 0.4192], ["Ti", 0.8348, 0.5545, 0.6474], ["O", 0.5675, 0.5569, 0.229], ["O", 0.3218, 0.8034, 0.8792], ["O", 0.3836, 0.9121, 0.767], ["O", 0.0422, 0.4615, 0.8296], ["O", 0.8909, 0.2031, 0.6672], ["O", 0.5518, 0.1591, 0.5856], ["O", 0.7683, 0.6024, 0.721], ["O", 0.9042, 0.084, 0.8619], ["Ti", 0.0839, 0.4468, 0.4139], ["Ti", 0.7615, 0.543, 0.5224], ["Ti", 0.4871, 0.2728, 0.3733], ["Ti", 0.7938, 0.0615, 0.7146], ["O", 0.2419, 0.8256, 0.4531], ["O", 0.2095, 0.3038, 0.6212], ["O", 0.6975, 0.0583, 0.528], ["O", 0.8886, 0.8139, 0.4062], ["O", 0.9823, 0.0607, 0.3677], ["O", 0.4784, 0.4789, 0.748], ["Ti", 0.7522, 0.8974, 0.8335], ["O", 0.4038, 0.2612, 0.6397], ["O", 0.6095, 0.0751, 0.704], ["O", 0.4893, 0.5919, 0.6139], ["Ti", 0.0168, 0.2539, 0.6133], ["O", 0.7198, 0.8453, 0.5683], ["O", 0.8872, 0.2793, 0.4393], ["Ti", 0.0421, 0.2045, 0.3135], ["Ti", 0.8687, 0.159, 0.4934], ["Ti", 0.0117, 0.5124, 0.5582], ["O", 0.3465, 0.9887, 0.6677], ["O", 0.9477, 0.6152, 0.5183], ["O", 0.6831, 0.3658, 0.7952], ["Ti", 0.8934, 0.7348, 0.7796], ["Ti", 0.7967, 0.3923, 0.4235], ["Ti", 0.9141, 0.8738, 0.5829], ["O", 0.665, 0.3016, 0.3727], ["O", 0.2751, 0.6099, 0.4189], ["O", 0.9323, 0.8916, 0.8274], ["O", 0.2077, 0.0671, 0.8032], ["O", 0.5652, 0.4208, 0.5548], ["Ti", 0.6001, 0.7846, 0.6294], ["O", 0.3097, 0.1903, 0.547], ["O", 0.3231, 0.9292, 0.5608], ["O", 0.6958, 0.7184, 0.7984], ["O", 0.2882, 0.5125, 0.8913], ["O", 0.0786, 0.3607, 0.3475], ["O", 0.8198, 0.444, 0.5887], ["O", 0.4615, 0.3191, 0.3046], ["O", 0.8092, 0.675, 0.6023], ["O", 0.6638, 0.3727, 0.6734], ["Ti", 0.2664, 0.6977, 0.4883], ["O", 0.4657, 0.7958, 0.5075], ["O", 0.8019, 0.2305, 0.7769], ["O", 0.6884, 0.6655, 0.4949], ["O", 0.8929, 0.1525, 0.268], ["O", 0.9057, 0.6071, 0.8174], ["O", 0.7555, 0.9067, 0.6742], ["Ti", 0.4795, 0.8815, 0.837], ["O", 0.6536, 0.9328, 0.7814], ["O", 0.3217, 0.4235, 0.522], ["Ti", 0.54, 0.516, 0.3016], ["O", 0.0904, 0.4539, 0.624], ["O", 0.1007, 0.5032, 0.4912], ["Ti", 0.7118, 0.6552, 0.4043], ["O", 0.4768, 0.2032, 0.7394], ["O", 0.0446, 0.1654, 0.4843], ["Ti", 0.6457, 0.8068, 0.4926], ["O", 0.5159, 0.8895, 0.6175], ["O", 0.9419, 0.2886, 0.5519], ["O", 0.57, 0.7132, 0.42], ["O", 0.068, 0.8288, 0.7435], ["O", 0.945, 0.0747, 0.7523], ["O", 0.1807, 0.211, 0.2729], ["O", 0.163, 0.2919, 0.8182], ["O", 0.7118, 0.6445, 0.3289], ["O", 0.0967, 0.9116, 0.611], ["Ti", 0.3996, 0.415, 0.5858], ["Ti", 0.5156, 0.9832, 0.5488], ["O", 0.5245, 0.4682, 0.3902], ["Ti", 0.0566, 0.0978, 0.8092], ["O", 0.0264, 0.6467, 0.6357], ["Ti", 0.1173, 0.5561, 0.6846], ["H", 0.2795, 0.2428, 0.2804], ["H", 0.6561, 0.6269, 0.2139], ["H", 0.8197, 0.1733, 0.2766], ["H", 0.9247, 0.9686, 0.3515], ["H", 0.3565, 0.611, 0.8968], ["H", 0.2246, 0.7541, 0.8724], ["H", 0.8897, 0.1638, 0.8593], ["H", 0.225, 0.4844, 0.9227]]}, "structure_after_r2scan": {"lattice_angstrom": [[10.97, 0.0, 0.0], [-5.485, 9.5, 0.0], [0.0, 0.0, 24.471]], "sites_fractional": [["W", 0.1148, 0.6588, 0.0635], ["S", 0.7816, 0.324, 0.9984], ["S", 0.7816, 0.3252, 0.1269], ["W", 0.2815, 0.9921, 0.0635], ["S", 0.9494, 0.6593, 0.9986], ["S", 0.9474, 0.6577, 0.1271], ["W", 0.1151, 0.1585, 0.0631], ["S", 0.7824, 0.8251, 0.9987], ["S", 0.7813, 0.8245, 0.127], ["W", 0.2823, 0.4918, 0.063], ["S", 0.9483, 0.1581, 0.9988], ["S", 0.9484, 0.158, 0.1272], ["W", 0.4483, 0.8253, 0.0631], ["S", 0.114, 0.4916, 0.9997], ["S", 0.1151, 0.4911, 0.1272], ["W", 0.4485, 0.3248, 0.0624], ["S", 0.1152, 0.9919, 0.9989], ["S", 0.1147, 0.9921, 0.1274], ["W", 0.6152, 0.6579, 0.0626], ["S", 0.2812, 0.3246, 0.9987], ["S", 0.2827, 0.3254, 0.1271], ["W", 0.7817, 0.9916, 0.0628], ["S", 0.4491, 0.6592, 0.999], ["S", 0.4486, 0.6584, 0.1268], ["W", 0.6149, 0.1583, 0.0629], ["S", 0.2807, 0.8257, 0.9998], ["S", 0.2819, 0.8253, 0.1276], ["W", 0.7822, 0.4915, 0.0621], ["S", 0.4479, 0.1574, 0.9987], ["S", 0.4488, 0.1592, 0.1271], ["W", 0.9486, 0.8251, 0.063], ["S", 0.6152, 0.4916, 0.998], ["S", 0.6159, 0.4903, 0.1258], ["W", 0.9477, 0.324, 0.0631], ["S", 0.6148, 0.9918, 0.9989], ["S", 0.6153, 0.9919, 0.1271], ["O", 0.4864, 0.0729, 0.4853], ["Ti", 0.1921, 0.1127, 0.6414], ["O", 0.9826, 0.5161, 0.3957], ["Ti", 0.9864, 0.97, 0.4481], ["O", 0.4075, 0.5653, 0.3249], ["Ti", 0.9015, 0.415, 0.7891], ["O", 0.2721, 0.7385, 0.6677], ["O", 0.3906, 0.0852, 0.3713], ["O", 0.182, 0.0533, 0.4487], ["O", 0.9496, 0.4713, 0.7201], ["Ti", 0.3313, 0.0222, 0.4388], ["O", 0.7774, 0.5491, 0.4374], ["O", 0.4293, 0.2551, 0.4506], ["O", 0.7064, 0.3494, 0.4946], ["O", 0.1918, 0.679, 0.5609], ["O", 0.1671, 0.0857, 0.714], ["Ti", 0.2278, 0.4667, 0.8066], ["Ti", 0.5595, 0.6783, 0.7618], ["Ti", 0.2529, 0.2589, 0.4799], ["O", 0.5, 0.7398, 0.7005], ["O", 0.005, 0.0705, 0.6064], ["O", 0.9686, 0.8876, 0.5187], ["O", 0.5638, 0.057, 0.8412], ["Ti", 0.6152, 0.155, 0.7781], ["O", 0.4324, 0.6621, 0.8099], ["O", 0.679, 0.8869, 0.8778], ["Ti", 0.4457, 0.8774, 0.6979], ["Ti", 0.6193, 0.4164, 0.7404], ["Ti", 0.5152, 0.1834, 0.658], ["Ti", 0.2567, 0.9726, 0.7473], ["Ti", 0.406, 0.5515, 0.3969], ["Ti", 0.2084, 0.8242, 0.6135], ["O", 0.8068, 0.9671, 0.461], ["O", 0.219, 0.5161, 0.7361], ["Ti", 0.514, 0.2468, 0.5213], ["O", 0.2652, 0.368, 0.4204], ["Ti", 0.8366, 0.5512, 0.6462], ["O", 0.5734, 0.586, 0.2307], ["O", 0.3692, 0.786, 0.8872], ["O", 0.3841, 0.9024, 0.7642], ["O", 0.0516, 0.4253, 0.8263], ["O", 0.9049, 0.1981, 0.672], ["O", 0.5556, 0.1583, 0.586], ["O", 0.7898, 0.5961, 0.7219], ["O", 0.9797, 0.0901, 0.8607], ["Ti", 0.0883, 0.4452, 0.4147], ["Ti", 0.7613, 0.547, 0.5214], ["Ti", 0.4967, 0.2822, 0.3719], ["Ti", 0.7925, 0.0503, 0.715], ["O", 0.2485, 0.83, 0.4524], ["O", 0.2122, 0.2968, 0.6269], ["O", 0.6959, 0.0496, 0.5254], ["O", 0.8992, 0.8142, 0.409], ["O", 0.9947, 0.0601, 0.3691], ["O", 0.5082, 0.4931, 0.7489], ["Ti", 0.8132, 0.917, 0.8236], ["O", 0.3927, 0.2423, 0.6419], ["O", 0.6122, 0.0685, 0.7028], ["O", 0.4936, 0.5849, 0.6136], ["Ti", 0.0233, 0.2528, 0.6152], ["O", 0.7244, 0.8452, 0.5676], ["O", 0.8903, 0.2794, 0.4406], ["Ti", 0.0481, 0.2021, 0.3137], ["Ti", 0.8737, 0.1578, 0.4935], ["Ti", 0.0132, 0.5082, 0.5585], ["O", 0.3458, 0.9901, 0.67], ["O", 0.9465, 0.6091, 0.5182], ["O", 0.6973, 0.356, 0.7959], ["Ti", 0.9157, 0.7209, 0.7802], ["Ti", 0.803, 0.3979, 0.425], ["Ti", 0.9155, 0.8756, 0.5853], ["O", 0.6735, 0.3091, 0.3733], ["O", 0.2771, 0.6109, 0.4196], ["O", 0.9726, 0.888, 0.822], ["O", 0.241, 0.0532, 0.8088], ["O", 0.5726, 0.4223, 0.5565], ["Ti", 0.6004, 0.7765, 0.628], ["O", 0.3277, 0.2043, 0.5436], ["O", 0.3249, 0.9306, 0.5622], ["O", 0.7329, 0.7271, 0.797], ["O", 0.2826, 0.5185, 0.888], ["O", 0.0779, 0.3552, 0.3491], ["O", 0.8283, 0.4354, 0.5914], ["O", 0.4776, 0.3353, 0.3032], ["O", 0.8127, 0.6712, 0.6006], ["O", 0.659, 0.3728, 0.6713], ["Ti", 0.2669, 0.6986, 0.488], ["O", 0.465, 0.7946, 0.508], ["O", 0.8043, 0.2107, 0.7745], ["O", 0.6916, 0.6693, 0.4946], ["O", 0.8995, 0.1358, 0.2677], ["O", 0.9251, 0.5908, 0.8181], ["O", 0.758, 0.8955, 0.6724], ["Ti", 0.5301, 0.8757, 0.8427], ["O", 0.6558, 0.9084, 0.7776], ["O", 0.3183, 0.4229, 0.5249], ["Ti", 0.548, 0.5306, 0.301], ["O", 0.0996, 0.4538, 0.6241], ["O", 0.1042, 0.5006, 0.4923], ["Ti", 0.7166, 0.6619, 0.4048], ["O", 0.4881, 0.2024, 0.7399], ["O", 0.051, 0.1669, 0.4852], ["Ti", 0.6496, 0.814, 0.4926], ["O", 0.5208, 0.8883, 0.617], ["O", 0.9427, 0.2808, 0.5538], ["O", 0.576, 0.7217, 0.4204], ["O", 0.0921, 0.8115, 0.7436], ["O", 0.922, 0.041, 0.7604], ["O", 0.1932, 0.2182, 0.2754], ["O", 0.2038, 0.2929, 0.8024], ["O", 0.7184, 0.6602, 0.3298], ["O", 0.0981, 0.9133, 0.6193], ["Ti", 0.3975, 0.4038, 0.5859], ["Ti", 0.5166, 0.9826, 0.5491], ["O", 0.5323, 0.4768, 0.391], ["Ti", 0.1036, 0.1001, 0.7969], ["O", 0.0292, 0.6453, 0.6387], ["Ti", 0.1249, 0.5562, 0.6846], ["H", 0.2936, 0.2532, 0.2801], ["H", 0.6466, 0.6743, 0.2162], ["H", 0.8228, 0.1548, 0.2693], ["H", 0.9406, 0.9688, 0.3516], ["H", 0.3189, 0.6227, 0.8917], ["H", 0.2867, 0.7956, 0.8836], ["H", 0.9703, 0.1723, 0.8665], ["H", 0.2076, 0.4736, 0.9148]]}, "definitions": "The barrier for holes is the channel's valence edge less the insulator's, and that for electrons is the insulator's conduction edge less the channel's. By our own rule, the glass's valence edge passes over one filled level for every 20 anions, which in oxides usually puts it 0.2 to 0.7 eV under the highest, and with nitrogen can put it further. Its conduction edge passes over up to as many empty levels that are spread over fewer than ten atoms.", "run_times": ["r²SCAN and HSE06 on the channel in our DFT code, 2 runs (3 to 12 atoms): 22 to 28 s each on 16 vCPUs (AMD EPYC, Intel Xeon).", "melt, quench and vibrations of the glass with PET-MAD, 6 runs (105 atoms): 1,273 to 3,228 s each on 4 vCPUs (AMD EPYC, Intel Xeon).", "r²SCAN relaxation of the glass in our DFT code, 6 runs (105 atoms): 143 to 1,404 s each on 16 vCPUs (AMD EPYC, Intel Xeon).", "levels of the glass in our DFT code, once with HSE06 and twice with dielectric-dependent PBE0, 6 runs (105 atoms): 282 to 732 s each on 16 vCPUs (AMD EPYC).", "melt and quench of the film with PET-MAD, 16 runs (126 atoms): 887 to 2,590 s each on 4 vCPUs (AMD EPYC, Intel Xeon).", "relaxation of the sheet on the film with PET-MAD and D3, 16 runs (162 atoms): 383 to 640 s each on 4 vCPUs (AMD EPYC).", "r²SCAN+rVV10 relaxation of the stack in our DFT code, 16 runs (162 atoms): 61 to 363 s each on 16 vCPUs (AMD EPYC, Intel Xeon)."]}